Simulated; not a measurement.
{"formula": "YAgSe2", "space_group": "P2_12_12_1", "property": "doping limits", "method": {"name": "r²SCAN supercells of the charged native defects, at one k-point, corrected for their size, and set against HSE06's band edges", "program": "VASP 6.6.1, with our DFT code for the band edges and the permittivity, and pydefect 0.10.1 for the correction", "known_error": "Where two crystals' limits differed by 0.75 eV or more, the one with the lower value had reached the higher measured carrier density in 26 of 26 p-type pairs, mostly against three oxides, and 36 of 47 n-type ones, and in wide gaps the limits can be too hopeful by 0.7 eV or more."}, "notes": ["The limits are from vacancies of Ag, Y and Se; interstitial Ag, Y and Se; the antisites Se on Ag, Se on Y, Ag on Se, Y on Se, Y on Ag and Ag on Y. Net charges are in brackets, with any spin. With its electrons paired, each is taken at its usual charges, or, if it has none, at growing charges of both signs, up to one that is too great for it, and beyond 4 only as far as its ions' full charges lead. Unpaired electrons are tried where one of those states has a level for them. A listed state needn't be the defect's stable one anywhere in the gap, and at a high charge may include carriers that the host traps beside it. The supercell has 64 atoms, and its images lie 10.9 Å apart. There, at one mean-value k-point, away from Γ, VASP relaxed 81 defect structures with PBEsol, and then, with r²SCAN, each defect's best at each charge that it held. A relaxation stops, often at its first step in the second functional, once it is predicted to gain under 4 meV more in the first or 8 meV in the second, and that gain is counted. One that runs out of steps may have up to 50 meV left. The size correction (after Kumagai and Oba) uses a static permittivity of 14.6 to 17.3 by axis.", "A limit is the Fermi level at which the first of these native defects costs nothing, and says nothing of whether a dopant dissolves or is shallow.", "The remaining notes are on the crystal's structure and ground state.", "A real form can lie above another if it is made at high pressure or temperature. DFT can also misrank two forms, as r²SCAN puts rutile above anatase, and hcp Co above bcc.", "r²SCAN puts Cu's and Ag's filled d levels too high, so such a compound's gap is typically 0.6 to 1.1 eV too narrow, and can close."], "values": {"host_band_gap_eV": 2.06, "p_type_limit_above_valence_band_eV": null, "n_type_limit_below_conduction_band_eV": 1.14, "growth_for_these_limits": "the best for each doping"}, "structure": {"cell": {"a": 4.243, "b": 6.821, "c": 13.787}, "sites": [["Ag", "4a", 0.005, 0.2051, 0.3743], ["Y", "4a", 0.2302, 0.7055, 0.3725], ["Se", "4a", 0.2305, 0.5905, 0.7262], ["Se", "4a", 0.2349, 0.991, 0.5258]], "relaxed_in": "r²SCAN", "starting_structure": "a calculated one from the Materials Project"}, "ground_state": {"method": "r²SCAN", "program": "our DFT code", "energy_above_hull_meV_per_atom": 10, "magnetic_order": "none"}, "notes_on_the_results": {"notes": ["Aligned by the mean electrostatic potential, HSE06's valence-band top lies 0.33 eV below r²SCAN's, and its conduction-band bottom 0.16 eV above r²SCAN's, whose gap is 1.57 eV with the supercell's settings. The chemical potentials are bounded by the crystal's competing phases, calculated in our DFT code with r²SCAN at 0 K. Any lower form of its own formula is ignored.", "p-type limit: not settled, since the whole cell rearranged around one form of interstitial Y (3+), which might pin first. The structures that did settle put it at 0.13 eV or more, counted from the valence-band top into the gap. With the Fermi level at that value, interstitial Ag (+) costs nothing. This is with chemical potentials, counted from the elements at 0 K, of −0.18 eV for Ag, −5.43 eV for Y and −0.04 eV for Se, in equilibrium with solid Y₂Se₃ from the Materials Project and solid AgSe₂ (structure by analogy). The limit depends on how stable solid AgSe₂ really is, for which only a predicted structure was used.", "In that growth, with the Fermi level at the valence-band top, the formation energies, in the order in which the donors would pin it, are −0.13 eV for interstitial Ag (+), 0.35 eV for Y on Ag (2+), 0.59 eV for interstitial Y (3+), 1.70 eV for Ag on Se (3+), 1.51 eV for the Se vacancy (2+), 4.02 eV for Y on Se (5+), 2.08 eV for interstitial Y (2+, spin 1/2), 4.19 eV for Y on Se (4+, spin 1/2), 1.09 eV for Se on Ag (+), 3.67 eV for Y on Se (3+), 2.55 eV for Ag on Se (2+, spin 1/2), 1.32 eV for Se on Y (+), 1.88 eV for Y on Ag (+, spin 1/2), 4.89 eV for Y on Se (2+, spin 1/2), 2.64 eV for Ag on Se (+) and 6.31 eV for Y on Se (+). Where a defect costs more at a greater charge, by these energies it never takes that charge with the Fermi level in the gap. For a lower form of Y on Se (+), a lower form of Y on Se (3+) and a lower form of Y on Se (5+) there is only a rough estimate from PBEsol, by which each would pin the Fermi level later. Interstitial Ag (+) has 4 Se at 2.65 to 2.88 Å and 3 Ag at 2.83 to 3.04 Å, and one Ag atom has moved 1.4 Å away from it.", "n-type limit: 1.14 eV, counted from the conduction-band bottom into the gap. With the Fermi level there, the Ag vacancy (−) costs nothing. This is in the growth that favours n-type doping most, with chemical potentials, counted from the elements at 0 K, of 0.00 eV for Ag, −4.88 eV for Y and −0.41 eV for Se, in equilibrium with elemental Ag and solid Y₂Se₃ from the Materials Project.", "In that growth, with the Fermi level at the conduction-band bottom, the formation energies, in the order in which the acceptors would pin it, are −1.14 eV for the Ag vacancy (−), −1.79 eV for Ag on Y (2−), −2.44 eV for the Y vacancy (3−), −1.46 eV for Se on Y (3−), −0.69 eV for the Y vacancy (2−, spin 1/2), 0.19 eV for Se on Y (2−, spin 1/2), 0.22 eV for interstitial Se (2−), 0.12 eV for Ag on Y (−, spin 1/2), 0.63 eV for interstitial Se (−, spin 1/2), 2.92 eV for Ag on Se (3−), 2.22 eV for the Se vacancy (2−), 1.29 eV for Se on Y (−), 2.87 eV for Ag on Se (2−, spin 1/2), 2.39 eV for the Se vacancy (−, spin 1/2), 7.41 eV for Y on Se (3−), 2.93 eV for Ag on Se (−), 7.22 eV for Y on Se (2−, spin 1/2) and 6.96 eV for Y on Se (−). Where a defect costs more at a greater charge, by these energies it never takes that charge with the Fermi level in the gap. For Se on Y (5−) and a lower form of Y on Se (3−) there is only a rough estimate from PBEsol, by which each would pin the Fermi level later. Around the Ag vacancy (−), its 4 nearest Se (at first 2.71 to 2.74 Å away) move by under 0.05 Å on average.", "Se on Ag (3+), Se on Ag (2+), Se on Y (3+) and Se on Y (2+) are left out, since each doesn't hold that charge here, and takes electrons from the valence band or from distant atoms. Whether a defect holds a charge was tested only in PBEsol or r²SCAN, so a state that is left out might be held with the Fermi level between r²SCAN's band edge and HSE06's. A hole or an electron in a wide orbital that is made of a band's own states is taken to move with that band's edge from r²SCAN to HSE06. The formation energies above include that change, which is 0.33 eV for the Y vacancy (2−, spin 1/2), 0.33 eV for Se on Y (2−, spin 1/2) and 0.33 eV for Ag on Y (−, spin 1/2).", "The remaining notes are on the crystal's structure and ground state.", "The crystal lies 10 meV per atom above another structure of this formula, one built by analogy with a form of YAgTe₂, in space group P-42_1m."]}, "run_times": {"this_property": ["Our DFT code, r²SCAN single point (16 atoms, 24 k-points): 18 s on 4 vCPUs (AMD EPYC).", "Our DFT code, HSE06 single point with band energies (16 atoms, 24 k-points, bands at 2 k-points): 3.4 min on 16 vCPUs (AMD EPYC).", "Our DFT code, r²SCAN single point with band energies (16 atoms, 64 k-points, bands at 4 k-points): 32 s on 4 vCPUs (AMD EPYC).", "Our DFT code, r²SCAN DFPT Γ-point phonons, permittivity and Born charges with their ground state (16 atoms, 48 k-points, further k-points of its own for the field's response): 3.0 min on 16 vCPUs (AMD EPYC).", "pydefect, finite-size charge corrections, 117 runs: 2 to 4 s each on 4 vCPUs (AMD EPYC), summing to 4.5 min.", "Its runs, timed or not, include those on the perfect crystal, and any on an element, but not those behind its hull of competing phases."]}}